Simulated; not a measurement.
{"capacitor": "A film of polar (Pca2₁) ZrO₂ (001), 8 cation planes thick, at the polar bulk's lattice, between SrO-ended SrVO₃(001) electrodes", "model": "It's a periodic stack at 0 K, which starts as one domain with abrupt, coherent interfaces, though the search may move their outermost anions. One slab of the electrode joins the film's top to the next image's bottom, which shorts the capacitor. The cell's area is 26.7 Å², each plane has 2 of the film's cations, and the electrodes are strained onto it. Unless a change is named, the film starts stoichiometric, with each face ending in half of a plane of O, one for each outermost cation. Polarisation is counted from the cubic fluorite's, with every O kept between its two planes of cations.", "method": "Plane-wave PAW DFT in VASP 6.6.1 at 520 eV, with 6 irreducible k-points, Gaussian smearing of 0.15 eV and no spin. For each face the learned potential PET-MAD proposed structures, from a basin-hopping search of the registry and the outermost atoms' places, at one orientation of the electrode. The whole stack's atoms and its third cell vector were then relaxed in r²SCAN+rVV10, with PET-MAD proposing the steps. Every other method is a single point on that structure. A barrier is the distance from the Fermi level to the film's band edge, extrapolated to its outermost cations along the straight line of the electrostatic potential at its middle's atoms, whose slope is the field. In a polar (001) fluorite that line is fitted with a tail from each face, which falls to 31% a plane, so its field is the one that the middle would have without the faces' distortions. r²SCAN+rVV10's edges are those of a crystal that repeats the film's middle, on a Γ-centred mesh and without spin–orbit coupling. Each other method's edges are those, moved by its difference from r²SCAN+rVV10 in the bulk. r²SCAN+rVV10, PBEsol, LDA and RPBE, whose gaps are too small, are each self-consistent in the whole stack. The values with HSE06's edges keep r²SCAN+rVV10's potential and Fermi level in the stack. The polarisation is the Berry phase of the crystal that repeats the middle, and the displacement field adds the electrons' response to the film's field, by PBEsol's optical permittivity. A layer's offset is null where it lacks a fifth or more of the bulk's anions. A contact is a pair within 1.2 times the sum of its covalent radii, and isn't a bond where anions lie between two metals.", "known_errors": "These ideal interfaces miss our marks against measured ones, which are rough, oxidised and full of defects. Our 52 barriers with HSE06's edges are a mean of 0.6 eV (28%) off, counting three that we couldn't calculate as wholly wrong, and their changes between electrodes 0.47 eV (94%), with 71% of signs right. In GaN the Fermi level always came out too near the valence band, by up to 1.2 eV. In our own tests, HSE06 in the whole stack differed from its edges alone by a mean of 0.15 eV, and by up to 0.7 (25%). An electrode twice as thick moved two stacks' barriers by up to 0.07 eV (3%), and Quantum ESPRESSO matched VASP's PBEsol barriers to a mean of 0.01 eV (under 1%). The barriers' changes on switching also miss our mark. Eight are a mean of 0.7 eV (130%) from measured ones, which is worse than guessing no change. SrRuO₃'s screening length on BaTiO₃ is 2.1 and 3.4 times two measured ones. An electrode twice as thick moved two stacks' changes by 0.05 eV (14 and 10%). Faces of nearly the same energy can have very different barriers, and the search can miss a lower one. Between HfO₂, Hf₀.₅Zr₀.₅O₂ and ZrO₂ on one electrode, beyond the usual shift between those films, 30% of the barriers differed by over 0.25 eV (14% of their mean), and the worst by 2.5 eV, which can reverse the change on switching. So such a difference may come from the face that was found, and not from the film or electrode.", "doubts": ["The electrode is strained by up to 6.3%."], "the_film's_bulk": {"lattice": "stress-free", "atoms_in_its_cell": 12, "that_cell's_r²SCAN+rVV10_edges_A": [5.269, 5.059, 5.081], "angles_deg": [90.0, 90.0, 90.0], "gaps_eV": {"r²SCAN+rVV10": 4.39, "PBEsol": 3.83, "LDA": 3.79, "RPBE": 3.93, "TASK": 5.1, "HSE06": 5.53}, "the_polar_phase's_r²SCAN+rVV10_polarisation_across_the_film_uC_per_cm2": 54.3, "its_PBEsol_optical_permittivity": 5.43}, "the_electrodes": {"crystal": "cubic perovskite SrVO₃", "face": "SrO-ended SrVO₃(001)", "r²SCAN+rVV10_bulk_a_b_c_A": [3.82, 3.82, 3.82], "principal_strains_to_fit_the_film_percent": [-2.5, -6.3], "atomic_planes": 7, "atoms_in_its_first_plane": {"O": 2, "Sr": 2}}, "on_switching": {"about": "The downward state is the upward one inverted. Each polarity has its own lowest interfaces, so these include any change in their bonding or registry, which a real electrode may not follow. The effective screening length is ε₀ times the barrier's change over the displacement field's, and is negative where that bonding outweighs the imperfect screening.", "either_electrode": {"electron_barrier_with_the_polarisation_pointing_away_less_towards_it_eV": {"the_methods_agree_in_sign": "yes", "PBEsol_on_a_finer_k-mesh": -0.59, "r²SCAN+rVV10_with_spin": -0.65}}}, "polarised_upwards": {"outcome": "It stays polar, with 113% of the bulk's polarisation across its middle.", "between_the_outermost_cation_planes_A": 17.51, "barriers_at_the_bottom_and_top_eV": {"HSE06's edges on r²SCAN+rVV10's line-up": {"for_electrons": [1.85, 2.42], "for_holes": [3.69, 3.12]}, "r²SCAN+rVV10": {"for_electrons": [1.44, 2.01], "for_holes": [2.96, 2.39]}, "PBEsol": {"for_electrons": [1.2, 1.78], "for_holes": [2.63, 2.06]}, "LDA": {"for_electrons": [1.2, 1.78], "for_holes": [2.59, 2.01]}, "RPBE": {"for_electrons": [1.25, 1.85], "for_holes": [2.69, 2.09]}, "PBEsol_on_a_finer_k-mesh": {"for_electrons": [1.22, 1.81], "for_holes": [2.62, 2.03]}, "r²SCAN+rVV10_with_spin": {"for_electrons": [1.67, 2.31], "for_holes": [2.73, 2.09]}}, "r²SCAN+rVV10_in_the_middle": {"upward_polarisation_of_its_structure_at_no_field_uC_per_cm2": 61.6, "upward_displacement_field_uC_per_cm2": 63.1, "strain_across_the_film_percent": -0.5}, "r²SCAN+rVV10_cation_planes_from_the_bottom": {"height_A": [0.0, 2.52, 5.07, 7.6, 10.14, 12.65, 15.16, 17.51], "cations'_offset_above_their_layer's_anions_A": [null, 0.33, 0.33, 0.33, 0.33, 0.34, 0.37, null], "that_offset_in_the_bulk_A": [0.29, 0.29, 0.29, 0.29, 0.29, 0.29, 0.29, 0.29], "states_at_the_Fermi_level_per_eV_and_cation": [0.0015, 5.4e-05, 3.3e-06, 5e-07, 3.3e-06, 4.5e-05, 0.00027, 0.008], "nearest_phase_of_each_pair_of_neighbouring_layers": ["polar upwards", "polar upwards", "polar upwards", "polar upwards", "polar upwards", "polar upwards", "polar upwards, but distorted"], "cations'_mean_Bader_charge_e": [2.62, 2.68, 2.68, 2.68, 2.68, 2.68, 2.68, 2.61]}, "r²SCAN+rVV10_interfaces": {"bottom": {"outermost_cations_to_the_electrode's_first_plane_A": 3.18, "that_plane's_buckling_A": 0.29, "outermost_non-metals'_heights_beyond_those_cations_A": {"O": [1.23, 1.23]}, "contacts_from_the_film_to_the_electrode": [{"pair": "O–Sr", "per_nm2": 15.0, "shortest_and_mean_A": [2.46, 2.5]}, {"pair": "Zr–Sr", "per_nm2": 30.0, "shortest_and_mean_A": [3.71, 3.99]}], "Bader_charge_of_the_electrode's_nearer_half_e_per_nm2": 2.47, "outermost_non-metals'_mean_Bader_charges_e": {"O": -1.33}, "search": "Of 192 structures relaxed on PET-MAD, no other was distinct and low enough to try in DFT."}, "top": {"outermost_cations_to_the_electrode's_first_plane_A": 2.32, "that_plane's_buckling_A": 0.56, "outermost_non-metals'_heights_beyond_those_cations_A": {"O": [0.24, 0.24]}, "contacts_from_the_film_to_the_electrode": [{"pair": "Zr–O", "per_nm2": 7.5, "shortest_and_mean_A": [2.06, 2.06]}, {"pair": "O–Sr", "per_nm2": 7.5, "shortest_and_mean_A": [2.46, 2.46]}, {"pair": "Zr–Sr", "per_nm2": 30.0, "shortest_and_mean_A": [3.56, 3.66]}], "Bader_charge_of_the_electrode's_nearer_half_e_per_nm2": -1.43, "outermost_non-metals'_mean_Bader_charges_e": {"O": -1.35}, "search": "Of 192 structures relaxed on PET-MAD, no other was distinct and low enough to try in DFT."}}, "r²SCAN+rVV10_structure": {"formula": "O52Zr16Sr8V6", "cell_A": [[0.0, 5.059, 0.0], [-5.269, 0.0, 0.0], [-2.454, -0.003, 35.155]], "atoms_x_y_z_A": "O -0.20 5.02 -7.24; O -2.83 2.58 -7.24; Sr -0.22 2.53 -7.19; Sr -2.86 0.01 -7.18; O -4.31 1.45 -5.33; O -1.67 1.09 -5.31; O -1.32 3.62 -5.12; V -0.18 0.04 -5.11; O -3.95 3.98 -5.11; V -2.82 2.50 -5.11; O -0.19 0.21 -3.32; O -2.83 2.33 -3.32; Sr -0.12 2.68 -3.03; Sr -2.76 4.92 -3.03; O -1.46 3.69 -1.23; O -4.09 3.90 -1.23; Zr -2.78 2.78 0.00; Zr -0.14 4.81 0.00; O -4.59 1.61 0.50; O -1.96 0.92 0.50; O -1.26 3.59 1.30; O -3.89 3.99 1.31; Zr -2.46 5.00 2.52; Zr -5.09 2.59 2.52; O -3.31 1.65 3.15; O -0.67 0.87 3.15; O -4.02 4.00 3.79; O -1.39 3.59 3.79; Zr -2.79 2.63 5.07; Zr -0.16 4.96 5.07; O -4.58 1.64 5.69; O -1.95 0.88 5.69; O -3.87 4.00 6.32; O -1.23 3.58 6.32; Zr -2.45 4.97 7.60; Zr -5.09 2.61 7.60; O -3.29 1.65 8.22; O -0.66 0.87 8.22; O -4.01 4.00 8.86; O -1.38 3.58 8.86; Zr -2.79 2.62 10.14; Zr -0.16 4.97 10.14; O -4.60 1.67 10.73; O -1.97 0.86 10.73; O -3.87 4.01 11.40; O -1.24 3.57 11.40; Zr -2.44 4.98 12.65; Zr -5.08 2.61 12.65; O -3.24 1.72 13.18; O -0.60 0.81 13.18; O -3.98 4.03 13.95; O -1.35 3.56 13.95; Zr -2.82 2.64 15.16; Zr -0.19 4.95 15.16; O -4.69 1.74 15.51; O -2.05 0.79 15.51; O -3.98 4.06 16.52; O -1.34 3.53 16.52; Zr -2.49 0.07 17.51; Zr -5.12 2.46 17.51; O -0.50 0.57 17.75; O -3.13 1.96 17.75; O -2.67 4.92 19.55; O -0.04 2.68 19.55; Sr -2.66 2.50 20.10; Sr -0.03 0.03 20.10; O -1.35 1.27 21.87; O -3.98 1.27 21.90; O -3.97 3.79 21.93; O -1.34 3.80 21.95; V -2.66 5.05 22.07; V -0.03 2.54 22.07; O -2.66 0.03 23.94; O -0.03 2.51 23.94; Sr -2.67 2.54 24.00; Sr -0.03 0.00 24.00; O -4.12 3.94 25.91; O -1.48 3.66 25.91; O -3.85 1.41 25.95; O -1.21 1.13 25.95; V -2.67 0.00 25.98; V -0.03 2.54 25.98"}}, "notes_on_the_results": {"doubts": ["In this stack, spin moves r²SCAN+rVV10's barriers by up to 0.302 eV (6.9% of its gap), and the voltage across the film from 0.575 to 0.645 V (by 12%)."]}, "run_times": ["r²SCAN+rVV10 relaxation of the film's bulk crystal in VASP (12 atoms): 608 s on 32 vCPUs (AMD EPYC).", "r²SCAN+rVV10, PBEsol, LDA, RPBE, TASK band edges of the film's bulk crystal in VASP (12 atoms): 92 s on 32 vCPUs (AMD EPYC).", "HSE06 band edges of the film's bulk crystal in VASP (12 atoms): 2,387 s on 32 vCPUs (AMD EPYC).", "r²SCAN+rVV10 Berry phases and PBEsol optical permittivity of the film's bulk crystal in VASP (12 atoms): 736 s on 32 vCPUs (AMD EPYC).", "r²SCAN+rVV10 relaxation of an electrode's bulk crystal in VASP (5 atoms): 609 s on 16 vCPUs (AMD EPYC).", "search for an interface's structure with the learned potential PET-MAD, 2 runs (58 atoms): 330 to 561 s each on 32 vCPUs (AMD EPYC, Intel Xeon).", "first relaxation of a capacitor with the learned potential PET-MAD (82 atoms): 15 s on 8 vCPUs (Intel Xeon).", "r²SCAN+rVV10 relaxation of a capacitor in VASP, with steps from PET-MAD (82 atoms): 3,226 s on 32 vCPUs (Intel Xeon).", "r²SCAN+rVV10 single point of a capacitor in VASP, with Bader charges by critic2 (82 atoms): 838 s on 32 vCPUs (Intel Xeon).", "PBEsol, LDA, RPBE single points of a capacitor in VASP (82 atoms): 629 s on 32 vCPUs (Intel Xeon).", "PBEsol single point of a capacitor in VASP (82 atoms): 857 s on 32 vCPUs (AMD EPYC).", "r²SCAN+rVV10 single point of a capacitor with spin in VASP (82 atoms): 1,473 s on 32 vCPUs (AMD EPYC).", "single points of a capacitor in VASP, with no result: 1,416 s on 32 vCPUs (AMD EPYC).", "r²SCAN+rVV10 band edges and Berry phase of a crystal that repeats the film's middle in VASP (12 atoms): 82 s on 32 vCPUs (Intel Xeon)."]}